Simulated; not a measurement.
{"material": "amorphous SiO₂/largely crystalline HfO₂ with an oxide layer of 75% B and 25% Ag", "family": "dipole layers between amorphous silica and largely crystalline hafnia", "design": {"dopant": "Ag", "codopant": "B", "share": 75}, "added_cations_1e14_per_cm2": {"Ag": 1.81, "B": 5.44}, "method": "Learned potentials made this structure. NEP89 quenched the two films, and PET-MAD relaxed them, and then, with every mass set to 25 u, melted the middle of the stack at 5000 K, held it at 3200 K for 4.5 ps, cooled it to 1400 K in 9 ps and then to 100 K, and relaxed it. r²SCAN at 500 eV (PAW, Γ point, dipole correction) then relaxed it for up to 12 steps, towards 0.12 eV/Å. Atoms tagged 0 stayed where the potentials put them, and those tagged 2 moved as one body. The undoped stacks' and crystalline oxides' values were calculated beforehand in the DFT code, with the same PAW files. A threshold shift is the vacuum step of a blank, which is the same stack with a layer of HfO₂, less this stack's.", "check_against_measurements": "This method missed its check: for six elements, differences between mean shifts were 0.32 V off, where 0.25 was allowed and predicting no change gives 0.44. That supports a large change's direction, and not its size. The other quantities are unchecked. No measured shift was compared for Ag. No measured shift was compared for B.", "limits": "There is no silicon channel, gate metal or fixed charge, and the layer was put at the interface by hand. The potentials have no explicit long-range electrostatics. PET-MAD's energies favour large dipoles more than r²SCAN's do, so it probably exaggerates differences between layers. The slab's free faces can set its gap. The melt's height is fixed by an assumed volume for each oxide, which the added thickness mostly repeats.", "note": "This is one small glass. Its step scatters from glass to glass by 0.6 to 1.2 V, depending on the layer, so only the mean of many is a prediction. A state's shares are as the DFT code divides it among the atoms, and another division would give other shares.", "zero_of_the_shifts": "The blank only adds HfO₂ to HfO₂, which should shift nothing, yet its vacuum step lies 0.26 ± 0.05 V from that of the stack with no layer, for an unknown cause. So the zero of these shifts is unsure by about that much, and those from the blank were mostly more negative than the measured ones.", "threshold_shift_of_all_cells_V": {"mean": -0.613, "standard_error": 0.095, "cells": 127, "mean_from_the_stack_with_no_layer": -0.352}, "r2SCAN": {"vacuum_step_hafnia_less_silica_eV": -2.171, "slab_gap_eV": 3.002, "highest_filled_state_shares": {"O": 0.95, "Si": 0.05, "Hf": 0.0, "B": 0.0, "Ag": 0.0}, "lowest_empty_state_shares": {"O": 0.41, "Si": 0.01, "Hf": 0.08, "B": 0.07, "Ag": 0.43}, "threshold_shift_V": 0.313, "largest_force_left_eV_per_angstrom": 0.33, "dopants": {"Ag": {"effective_coordination_number": 4.19, "oxygen_bond_angstrom": 2.48, "share_of_its_oxygens_on_Si": 0.4, "share_of_its_oxygens_on_Hf": 0.6}, "B": {"effective_coordination_number": 2.8, "oxygen_bond_angstrom": 1.354, "share_of_its_oxygens_on_Si": 0.31, "share_of_its_oxygens_on_Hf": 0.38}}, "Si_O_Si_bridges": 46, "oxygens_on_one_Si": 5, "O_O_bonds": 0}, "structure_from_the_learned_potentials": {"cell_angstrom": [10.5, 10.5, 29.0], "elements": "O O Si O Si O O O O O Si Si O O O O O O O Si O O Si O O O O O Si O O O O Si O Si O Si O O Si O O O Si O O O Si O Si Si Si Si Si O O O O O O O O O Si Si Si Si O Si O Si Hf O O O Hf Hf O O O O O O Hf Hf O O O O O O O O O O O O O O O Hf Hf O O Hf Hf O O Hf Hf O O O Hf O O Hf Hf Hf O Hf O O O O O Hf O O Hf Hf O Hf O O O O Hf Hf O O Hf Hf O O B O O B O B O O Ag B O B O Ag B O", "tags": "000100110111100000111011001101010000010101100100101111111100111110000000112212212121222121111221222222112111122221221122112121122211211112121112111111111111111111", "positions_angstrom": [[3.497, 2.172, 6.491], [4.709, 10.22, 8.818], [0.591, 2.062, 8.853], [7.535, 2.566, 9.784], [2.102, 1.363, 6.502], [1.678, 7.81, 5.394], [0.565, 2.109, 10.466], [3.448, 4.199, 12.499], [9.574, 1.588, 8.51], [8.667, 1.082, 14.998], [6.918, 4.051, 9.999], [9.396, 5.311, 11.556], [5.66, 3.987, 10.997], [1.025, 2.388, 5.836], [9.637, 4.157, 6.584], [4.038, 8.484, 6.046], [7.383, 0.137, 8.46], [5.687, 0.768, 6.651], [3.332, 10.458, 10.873], [4.619, 4.999, 11.687], [10.176, 6.137, 10.42], [10.448, 8.305, 9.126], [4.391, 1.058, 9.924], [7.996, 4.898, 10.886], [1.365, 6.654, 7.774], [8.922, 6.267, 8.205], [8.258, 8.072, 10.378], [2.335, 7.86, 10.047], [2.509, 8.99, 6.152], [8.83, 0.185, 10.499], [2.26, 10.498, 5.626], [3.55, 2.317, 10.772], [4.19, 7.248, 8.422], [8.236, 1.189, 9.328], [9.948, 6.637, 5.859], [6.011, 10.142, 7.793], [7.526, 5.428, 6.165], [3.898, 7.428, 10.018], [5.747, 3.474, 6.566], [4.762, 9.972, 13.253], [4.978, 2.168, 7.106], [6.998, 4.946, 14.073], [10.24, 4.062, 12.076], [4.911, 2.234, 8.749], [9.001, 5.64, 6.713], [8.015, 9.909, 12.751], [5.216, 6.1, 6.526], [1.629, 1.094, 8.05], [0.14, 2.495, 11.981], [0.963, 3.523, 8.213], [4.652, 9.859, 11.588], [9.356, 7.183, 9.48], [5.112, 0.88, 14.054], [3.11, 2.591, 12.281], [8.734, 9.336, 11.36], [3.963, 5.921, 10.573], [4.825, 8.324, 11.032], [1.566, 2.31, 12.754], [6.573, 4.87, 8.619], [2.074, 9.091, 7.704], [6.608, 1.403, 13.632], [5.649, 0.55, 10.996], [9.347, 1.704, 12.598], [4.031, 1.996, 13.53], [8.171, 0.9, 13.432], [6.244, 4.941, 7.012], [4.938, 7.596, 7.054], [1.471, 7.997, 8.7], [6.199, 8.6, 7.326], [1.042, 6.544, 6.175], [1.518, 5.007, 5.891], [0.704, 3.779, 6.611], [9.84, 8.78, 19.412], [2.812, 2.125, 17.817], [6.408, 6.388, 21.791], [9.908, 3.865, 21.601], [6.452, 3.82, 19.524], [8.158, 5.273, 22.083], [8.153, 9.152, 23.537], [1.24, 2.428, 19.788], [6.408, 3.864, 21.6], [6.426, 5.272, 18.163], [2.907, 6.387, 21.793], [6.421, 10.462, 18.013], [4.657, 5.274, 22.083], [1.156, 0.025, 22.069], [8.161, 6.713, 23.603], [8.29, 5.005, 19.897], [9.907, 1.144, 21.783], [6.097, 7.085, 14.677], [8.177, 10.214, 19.944], [7.497, 2.152, 16.775], [4.599, 4.919, 19.942], [4.655, 9.153, 23.541], [4.658, 6.712, 23.606], [8.475, 3.468, 15.054], [6.405, 9.116, 21.588], [4.656, 3.899, 23.552], [9.908, 6.39, 21.781], [4.655, 1.457, 23.598], [9.908, 9.119, 21.586], [6.408, 7.862, 23.174], [4.5, 6.19, 18.136], [4.57, 10.3, 19.845], [2.907, 9.114, 21.587], [8.396, 6.061, 17.993], [9.96, 3.545, 19.489], [10.046, 2.136, 17.96], [2.79, 7.41, 17.931], [1.156, 5.273, 22.082], [9.908, 7.861, 23.168], [1.158, 3.899, 23.554], [1.157, 1.456, 23.6], [4.986, 2.525, 18.951], [2.907, 7.862, 23.174], [2.906, 1.14, 21.782], [10.075, 4.867, 17.991], [4.52, 0.874, 17.76], [9.907, 2.606, 23.181], [6.407, 2.606, 23.18], [1.758, 9.293, 15.22], [1.176, 0.979, 18.346], [8.156, 3.899, 23.556], [10.04, 7.369, 17.879], [2.906, 3.863, 21.598], [4.763, 7.736, 19.532], [8.131, 5.635, 16.073], [4.656, 0.024, 22.068], [1.152, 6.712, 23.604], [6.407, 1.14, 21.785], [8.307, 0.973, 18.193], [2.99, 3.511, 19.404], [8.157, 1.457, 23.602], [2.923, 8.832, 19.462], [1.191, 10.226, 19.923], [7.915, 7.781, 19.126], [1.172, 4.95, 19.99], [1.156, 9.152, 23.54], [1.174, 6.236, 18.426], [8.157, 0.027, 22.068], [9.934, 10.165, 17.973], [4.672, 5.737, 16.084], [6.346, 9.049, 19.474], [2.907, 2.606, 23.178], [9.276, 6.405, 12.786], [5.346, 5.976, 12.758], [8.197, 2.258, 15.62], [0.208, 7.618, 14.157], [2.872, 10.138, 17.88], [9.98, 7.558, 12.944], [2.823, 4.9, 18.001], [5.476, 6.841, 15.863], [5.543, 7.683, 16.954], [4.848, 0.792, 15.687], [3.921, 8.946, 15.778], [6.173, 6.005, 13.818], [8.045, 2.483, 19.519], [7.879, 4.717, 15.121], [10.044, 8.633, 12.124], [4.189, 3.958, 14.91], [0.98, 8.514, 14.675], [1.13, 7.716, 19.82]]}, "structure_after_r2SCAN": {"cell_angstrom": [10.5, 10.5, 29.0], "elements": "O O Si O Si O O O O O Si Si O O O O O O O Si O O Si O O O O O Si O O O O Si O Si O Si O O Si O O O Si O O O Si O Si Si Si Si Si O O O O O O O O O Si Si Si Si O Si O Si Hf O O O Hf Hf O O O O O O Hf Hf O O O O O O O O O O O O O O O Hf Hf O O Hf Hf O O Hf Hf O O O Hf O O Hf Hf Hf O Hf O O O O O Hf O O Hf Hf O Hf O O O O Hf Hf O O Hf Hf O O B O O B O B O O Ag B O B O Ag B O", "tags": "000100110111100000111011001101010000010101100100101111111100111110000000112212212121222121111221222222112111122221221122112121122211211112121112111111111111111111", "positions_angstrom": [[3.497, 2.172, 6.491], [4.709, 10.22, 8.818], [0.591, 2.062, 8.853], [7.585, 2.587, 9.801], [2.102, 1.363, 6.502], [1.678, 7.81, 5.394], [0.621, 2.082, 10.466], [3.625, 4.098, 12.596], [9.574, 1.588, 8.51], [8.64, 0.743, 14.996], [7.001, 4.089, 10.002], [9.528, 5.297, 11.534], [5.745, 3.992, 10.998], [1.025, 2.388, 5.836], [9.637, 4.157, 6.584], [4.038, 8.484, 6.046], [7.383, 0.137, 8.46], [5.687, 0.768, 6.651], [3.348, 10.412, 10.84], [4.678, 4.959, 11.695], [10.295, 6.052, 10.338], [10.448, 8.305, 9.126], [4.408, 1.052, 9.895], [8.085, 4.961, 10.872], [1.365, 6.654, 7.774], [8.922, 6.267, 8.205], [8.321, 7.981, 10.402], [2.322, 7.794, 10.05], [2.509, 8.99, 6.152], [8.82, 0.17, 10.503], [2.26, 10.498, 5.626], [3.603, 2.287, 10.764], [4.19, 7.248, 8.422], [8.236, 1.189, 9.328], [9.948, 6.637, 5.859], [6.011, 10.142, 7.793], [7.526, 5.428, 6.165], [3.865, 7.315, 9.993], [5.747, 3.474, 6.566], [4.93, 9.744, 13.056], [4.978, 2.168, 7.106], [7.281, 4.846, 13.592], [10.234, 3.968, 12.099], [4.911, 2.234, 8.749], [9.001, 5.64, 6.713], [8.207, 9.696, 12.745], [5.216, 6.1, 6.526], [1.629, 1.094, 8.05], [0.266, 2.434, 11.997], [0.963, 3.523, 8.213], [4.698, 9.749, 11.408], [9.414, 7.125, 9.474], [5.398, 0.677, 13.743], [3.247, 2.516, 12.295], [8.871, 9.266, 11.287], [3.906, 5.824, 10.601], [4.861, 8.216, 10.91], [1.698, 2.301, 12.764], [6.573, 4.87, 8.619], [2.074, 9.091, 7.704], [6.825, 1.292, 13.253], [5.675, 0.498, 10.927], [9.602, 1.514, 12.688], [4.206, 1.76, 13.425], [8.344, 0.709, 13.347], [6.244, 4.941, 7.012], [4.938, 7.596, 7.054], [1.471, 7.997, 8.7], [6.199, 8.6, 7.326], [1.042, 6.544, 6.175], [1.518, 5.007, 5.891], [0.704, 3.779, 6.611], [10.6, 7.863, 18.746], [3.507, 1.224, 17.17], [7.159, 5.392, 21.092], [10.659, 2.869, 20.902], [7.246, 2.79, 18.765], [8.908, 4.276, 21.384], [8.904, 8.156, 22.838], [1.919, 1.445, 19.049], [7.158, 2.867, 20.9], [7.156, 4.395, 17.556], [3.658, 5.391, 21.093], [7.168, 9.676, 17.355], [5.408, 4.277, 21.384], [1.907, -0.971, 21.37], [8.911, 5.717, 22.904], [9.024, 4.009, 19.208], [10.657, 0.148, 21.084], [6.647, 7.034, 14.412], [8.9, 9.264, 19.234], [7.87, 1.862, 16.883], [5.34, 3.956, 19.276], [5.406, 8.157, 22.842], [5.408, 5.716, 22.907], [8.216, 3.071, 14.797], [7.155, 8.12, 20.888], [5.406, 2.903, 22.853], [10.658, 5.394, 21.082], [5.406, 0.461, 22.898], [10.658, 8.123, 20.886], [7.159, 6.866, 22.474], [5.291, 5.323, 17.7], [5.321, 9.327, 19.157], [3.658, 8.117, 20.888], [9.129, 5.218, 17.426], [10.7, 2.586, 18.788], [10.713, 1.232, 17.208], [3.553, 6.508, 17.282], [1.907, 4.277, 21.383], [10.658, 6.864, 22.469], [1.909, 2.903, 22.855], [1.907, 0.46, 22.901], [5.578, 1.566, 18.577], [3.658, 6.866, 22.475], [3.657, 0.144, 21.082], [10.78, 3.978, 17.299], [5.231, 0.028, 17.303], [10.658, 1.61, 22.482], [7.157, 1.61, 22.48], [1.854, 9.687, 15.18], [1.864, 0.026, 17.51], [8.906, 2.903, 22.856], [10.807, 6.483, 17.224], [3.656, 2.867, 20.899], [5.423, 6.788, 19.092], [8.653, 5.299, 15.497], [5.406, -0.972, 21.368], [1.903, 5.716, 22.904], [7.157, 0.144, 21.086], [9.004, 0.078, 17.602], [3.666, 2.577, 18.745], [8.907, 0.461, 22.902], [3.638, 7.903, 18.79], [1.919, 9.273, 19.15], [8.73, 6.824, 18.631], [1.95, 3.979, 19.266], [1.906, 8.156, 22.84], [1.923, 5.322, 17.737], [8.907, -0.97, 21.369], [10.573, 9.24, 17.291], [5.477, 5.412, 15.633], [7.068, 8.084, 18.703], [3.658, 1.61, 22.478], [9.639, 6.438, 12.746], [5.417, 6.01, 12.7], [8.22, 1.962, 15.571], [0.467, 7.883, 14.069], [3.661, 9.188, 17.159], [10.262, 7.639, 12.838], [3.631, 3.989, 17.282], [6.289, 6.523, 15.634], [6.587, 7.031, 16.878], [5.471, 0.392, 15.32], [4.262, 8.419, 14.963], [6.468, 5.95, 13.541], [8.905, 1.458, 19.078], [8.061, 4.442, 14.668], [10.282, 8.649, 11.934], [4.406, 3.503, 15.005], [1.121, 8.84, 14.639], [1.879, 6.741, 19.168]]}, "run_times": ["melt and quench of 2 cells with the learned potential PET-MAD, 64 runs (162 atoms): 2,825 to 5,617 s each on 4 vCPUs (AMD EPYC, Intel Xeon).", "r²SCAN relaxation, 127 runs (162 atoms): 125 to 1,172 s each on 16 vCPUs (AMD EPYC, Intel Xeon).", "HSE06 single point, 4 runs (162 atoms): 470 to 717 s each on 16 vCPUs (AMD EPYC, Intel Xeon)."]}